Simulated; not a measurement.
{"formula": "Li2Tl3InBr6", "space_group": "C2/m", "property": "spin–orbit splittings at the band edges", "method": {"name": "r²SCAN with spin–orbit coupling", "program": "dft", "known_error": "In our tests on 11 semiconductors with no atom heavier than tellurium, r²SCAN's split-off energies were typically 5% under the measured ones (in Carrier and Wei, arXiv:cond-mat/0403409), while its gaps are usually too narrow, and its spin splittings have had only one test against measurement (Sakano et al., arXiv:1205.3005)."}, "notes": ["The bands, and so the gap, were made self-consistent with spin–orbit coupling, with no atom moved.", "The crystal has an inversion, which with time reversal keeps every level twofold, so no band's spins are split.", "Coordinates of k are in the reciprocal axes of the conventional cell.", "The remaining notes are on the crystal's structure and ground state.", "Without spin–orbit coupling, the gap in r²SCAN+rVV10 of a halide of Tl or Pb is typically about 10% too narrow.", "With spin–orbit coupling a gap in r²SCAN+rVV10 is usually too narrow, so it needn't be nearer the real one than the gap without."], "caution": "The crystal's structure or ground state is in some doubt; see the notes after the results.", "structure": {"cell": {"a": 19.084, "b": 4.343, "c": 8.912, "beta": 103.54}, "sites": [["Li", "4i", 0.3205, 0, 0.149], ["Tl", "2a", 0, 0, 0], ["Tl", "4i", 0.3436, 0, 0.6699], ["In", "2c", 0, 0, 0.5], ["Br", "4i", 0.1787, 0, 0.619], ["Br", "4i", 0.1794, 0, 0.0649], ["Br", "4i", 0.4627, 0, 0.2336]], "relaxed_in": "r²SCAN+rVV10", "starting_structure": "a calculated one from the Alexandria database"}, "values": {"r²SCAN_gap_without_the_coupling_eV": 1.94, "r²SCAN_gap_with_the_coupling_eV": 1.81, "valence_top_at": "zone-boundary point k = (1, 0, 0)", "conduction_bottom_at": "zone-boundary point k = (0.5, 0.5, 0)", "valence_spin_splitting_meV": 0, "valence_spin_splitting_coefficient_α_eV_Å": 0, "conduction_spin_splitting_meV": 0, "conduction_spin_splitting_coefficient_α_eV_Å": 0}, "ground_state": {"method": "r²SCAN+rVV10", "program": "dft", "energy_above_hull_meV_per_atom": 61, "magnetic_order": "none"}, "notes_on_the_results": {"notes": ["Without the coupling, neither edge is a threefold level that lies clear of the other bands, so no split-off energy is given.", "The remaining notes are on the crystal's structure and ground state.", "The crystal's relaxation moved far from the starting structure."]}, "run_times": {"this_property": ["r²SCAN single point, 2 runs (12 atoms): 7 s (24 k-points) and 13 s (120 k-points) on 4 vCPUs (Intel Xeon).", "r²SCAN single point with band energies (12 atoms, 24 k-points, bands at 65 k-points): 4 s on 16 vCPUs (AMD EPYC).", "r²SCAN single point with band energies (12 atoms, 24 k-points, bands at 34 k-points): 11 s on 4 vCPUs (Intel Xeon).", "r²SCAN+SOC single point with band energies (12 atoms, 24 k-points, with a search for the band edges over many further k-points): 15 s on 16 vCPUs (Intel Xeon).", "Together these used 7.1 vCPU-minutes."]}}